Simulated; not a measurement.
{"formula": "Co3NiP4", "space_group": "Pm", "property": "orbital make-up of the electronic states", "method": {"name": "r²SCAN, with Löwdin's projections of the states", "program": "our DFT code", "known_error": "In our tests on 61 crystals, our DFT code and VASP agreed within 0.05 eV on a centre and 1 point on a share nine times in ten, but another choice of orbitals often changes a share by 10 to 60% of itself, and typically moves a centre by 0.1 eV, or by 0.3 for an early metal's d and 0.7 for a metal's p."}, "notes": ["Our DFT code projects the states on free atoms' orbitals, made orthogonal by Löwdin's method, and our own script averages over energy, so counts and shares are approximate.", "A shell's centre is the mean energy of the middle 80% of its filled states, over all its element's atoms, and its marks are the means around their 10% and 90% points. Its count includes its share of the bonds, so a formally empty shell has one too.", "Energies are from the Fermi level, and states are counted down to −12 eV, or −17 for P 3p. A shell may have gaps between its marks, so its centre is a mean and needn't be a level. Weight in a distant band can pull a mark far out, and the centre too.", "Densities of states are of both spins, and are converged to about 5%, except beside narrow peaks and in dips. Those at the Fermi level are averaged over about 0.1 eV, so beside a steep edge they take in its tail.", "The rest of the states lies in shells that aren't named, such as most elements' outer s, or in no orbital, as between the atoms. Most metals' empty p shells aren't projected on, so their neighbours' counts and shares take in part of that weight.", "The remaining notes are on the crystal's structure and ground state.", "r²SCAN puts the magnetic metals Cr, Fe and Co too low in energy beside many of their compounds, so one that has been made can seem unstable, most of all where that element is among its competing phases."], "caution": "The crystal's structure or ground state is in some doubt; see the notes after the results.", "structure": {"cell": {"a": 5.041, "b": 3.272, "c": 5.57, "beta": 90.23}, "sites": [["Co", "1a", 0, 0, 0], ["Co", "1a", 0.4968, 0, 0.9018], ["Co", "1b", 0.0022, 0.5, 0.4002], ["Ni", "1b", 0.4977, 0.5, 0.4999], ["P", "1a", 0.1868, 0, 0.6211], ["P", "1a", 0.6982, 0, 0.278], ["P", "1b", 0.3037, 0.5, 0.1162], ["P", "1b", 0.8074, 0.5, 0.7832]], "relaxed_in": "r²SCAN", "starting_structure": "a guess, made by putting other elements into another crystal's structure, and relaxing or resizing it with learned potentials"}, "values": {"filled_shells": {"Co 3d": {"electrons_per_atom": 8.0, "centre_eV": -2.73, "lower_mark_eV": -5.3, "upper_mark_eV": -1.1}, "Ni 3d": {"electrons_per_atom": 8.8, "centre_eV": -3.23, "lower_mark_eV": -5.4, "upper_mark_eV": -1.5}, "P 3p": {"electrons_per_atom": 3.6, "centre_eV": -5.52, "lower_mark_eV": -9.0, "upper_mark_eV": -2.5}}, "states_at_the_fermi_level_per_eV_per_atom": 0.47, "mean_states_per_eV_per_atom_in_ranges_from_the_fermi_level": {"−1.5 to 0 eV": 0.49, "−0.3 to 0 eV": 0.48, "0 to 0.3 eV": 0.52, "0 to 1.5 eV": 0.52}, "shares_at_the_fermi_level_percent": {"Co 3d": 55, "P 3p": 24, "Ni 3d": 13, "the rest": 9}, "states_at_the_fermi_level_per_eV_per_atom_of_its_element": {"Co 3d": 0.69, "Ni 3d": 0.47, "P 3p": 0.22}}, "ground_state": {"method": "r²SCAN", "program": "our DFT code", "energy_above_hull_meV_per_atom": 51, "magnetic_order": "antiferromagnetic", "kind_of_order_is_decided_in_this_method": false}, "notes_on_the_results": {"notes": ["Within 1.5 eV of the Fermi level the density of states, per eV and atom and averaged over about 0.1 eV, is highest (1.55) at the lower end of that range. Within 1.5 eV of the Fermi level it is lowest (0.22) at −0.75 eV.", "The remaining notes are on the crystal's structure and ground state.", "The magnetic order is undecided, since the lowest states are too close to rank with confidence. DFT often gives a metal weak moments that the real one lacks, so this one's may not be real."]}, "run_times": {"this_property": ["Our DFT code, r²SCAN single point with density of states (16 atoms, 7×7×7 k-mesh, 1,872-point k-mesh for the density of states, spin-polarised): 2.8 min on 16 vCPUs (AMD EPYC)."]}}